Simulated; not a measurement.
{"formula": "SrLa5In3", "space_group": "P-62m", "property": "relaxed structure and formation energy", "method": {"name": "r²SCAN", "program": "dft", "known_error": "On alloys and other crystals with few anions or none in our tests, it missed measured formation enthalpies by 0.05 eV per atom and volumes by 1.5% on average. Its competing phases and elements may have used any of our builds. Put on one zero, their energies agreed within 0.13 meV per atom in nine of ten, but about one magnetic run in fifty ended in another state."}, "notes": ["A learned potential took the relaxation's first steps, and DFT finished it. No distortion of lower symmetry was looked for, except any that an order of spins or orbitals brings, so the crystal may be unstable against one.", "The hull is built from a list of measured and predicted phases of these elements, in the same method. Most of those were relaxed by a learned potential and then loosely by DFT, which in a few left the potential's cell as it was.", "The states at the Fermi level are averaged over about 0.1 eV.", "A label such as La1 counts that element's sites, in the structure's order.", "The formation energy is relative to fcc Sr (ferromagnetic in r²SCAN, unlike the real metal; the moments lower that metal by about 8 meV per Sr atom), double hcp La and tetragonal In."], "caution": "Some of these results are doubtful; see the notes after them.", "structure": {"cell": {"a": 9.884, "c": 7.169}, "sites": [["Sr", "2e", 0, 0, 0.247], ["La", "3f", 0.3434, 0, 0], ["La", "3g", 0.6694, 0, 0.5], ["La", "4h", "1/3", "2/3", 0.2731], ["In", "3f", 0.6722, 0, 0], ["In", "3g", 0.3359, 0, 0.5]], "relaxed_in": "r²SCAN", "before_relaxation": {"source": "a calculated one from the Alexandria database", "space_group": "P6_3/mcm", "cell": {"a": 9.818, "c": 7.172}, "sites": [["Sr", "2b", 0, 0, 0], ["La", "4d", "1/3", "2/3", 0], ["La", "6g", 0.3401, 0, 0.25], ["In", "6g", 0.6707, 0, 0.25]]}}, "values": {"formation_energy_eV_per_atom": -0.496, "energy_above_hull_meV_per_atom": 1, "cohesive_energy_eV_per_atom": 3.68, "band_gap_eV": 0.0, "states_at_fermi_level_per_eV_per_atom": 0.43, "unenhanced_sommerfeld_coefficient_mJ_per_K2_per_mol_of_atoms": 1.0, "density_g_per_cm3": 6.17, "volume_Å3_per_atom": 33.7, "magnetic_order": "ferromagnetic", "kind_of_order_is_decided_in_this_method": true, "net_moment_μB_per_formula_unit": 1.96, "dimensions_of_bonding": 3, "is_polar": false, "nearest_neighbours_Å": {"La–In": 3.25, "La–La": 3.25, "Sr–Sr": 3.54}, "neighbours": {"Sr": "2 Sr at 3.54 and 3.63 Å, 6 In (3 at 3.69 and 3 at 3.78 Å) and 6 La (3 at 3.74 and 3 at 3.83 Å)", "La1": "5 In (1 at 3.25, 2 at 3.32 and 2 at 3.59 Å), 4 La at 3.79 Å and 2 Sr at 3.83 Å", "La2": "5 In (2 at 3.29, 1 at 3.30 and 2 at 3.58 Å), 4 La at 3.69 Å and 2 Sr at 3.74 Å", "La3": "8 La (1 at 3.25 and 7 at 3.69 to 3.92 Å) and 6 In (3 at 3.66 and 3 at 3.86 Å)", "In1": "9 La at 3.25 to 3.86 Å and 2 Sr at 3.69 Å", "In2": "9 La at 3.29 to 3.66 Å and 2 Sr at 3.78 Å"}, "lowest_mixture_of_other_formulas": [{"formula": "La5In3", "space_group": "I4/mcm", "share_of_atoms": 0.444, "formation_energy_eV_per_atom": -0.547, "structure_is_by_analogy": true}, {"formula": "SrLaIn", "space_group": "Pnma", "share_of_atoms": 0.333, "formation_energy_eV_per_atom": -0.5, "structure_is_from": "OQMD"}, {"formula": "La3In", "space_group": "P6_3/mmc", "share_of_atoms": 0.222, "formation_energy_eV_per_atom": -0.392, "structure_is_by_analogy": true}], "energy_above_that_mixture_meV_per_atom": 1}, "notes_on_the_results": {"notes": ["The crystal's relaxation began in space group P6_3/mcm with 18 atoms in the primitive cell, and didn't keep that symmetry.", "The La₃In in the mixture lies 6 meV per atom below a measured form, which is in space group Pm-3m (COD 1538828).", "Another structure of this formula, one from Alexandria in space group P6_3/mcm, lies 8 meV per atom above the crystal.", "DFT often gives a metal weak moments that the real one lacks, so this one's may not be real."]}, "run_times": {"relaxation_and_ground_state": ["The learned potential PET-MAD, first guess at the structure, which DFT may not use (18 atoms): 11 s on 4 vCPUs (AMD EPYC).", "r²SCAN single point, 2 runs (18 atoms): 19 s (80 k-points, light settings) and 46 s (36 k-points, spin-polarised) on 4 vCPUs (AMD EPYC).", "r²SCAN single point, 22 runs (spin-polarised): from 17 s (18 atoms, 80 k-points, light settings) to 79 s (36 atoms, 100 k-points) on 16 vCPUs, summing to 15 min.", "r²SCAN relaxation, 2 runs (spin-polarised): 48 s (18 atoms, 96 k-points, 5 steps) and 2.3 min (36 atoms, 48 k-points, 9 steps) on 16 vCPUs (AMD EPYC).", "r²SCAN single point (18 atoms, 80 k-points, spin-polarised, light settings): 51 s on 16 vCPUs (AMD EPYC).", "r²SCAN single point with band energies (18 atoms, 175 k-points, bands at 64 k-points, spin-polarised): 1.9 min on 16 vCPUs (AMD EPYC).", "Together these used 5.7 vCPU-hours."]}}